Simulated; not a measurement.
{"material": "Cmcm CaTi₂O₄(001) on Cmcm CrB(010)", "family": "joints between two conductors", "design": {"substrate": "CrB", "film": "CaTi2O4", "fit": 1}, "method": "One abrupt interface between two stoichiometric slabs in vacuum, at 0 K, with the film strained to the substrate. Indices are on the axes of each space group's standard setting. Each crystal was relaxed beforehand in r²SCAN+rVV10 in VASP. The learned potential PET-MAD ranked its faces and endings, and with D3 chose the arrangement, and but for magnetic metals and some other magnets set the film's thinning and inner displacements and each slab's far face, which DFT holds as they are. r²SCAN+rVV10 in our DFT code (PAW, 480 eV, dipole correction) relaxed up to 6 Å on each side of the interface, and the same atoms of each slab alone, for up to three pairs of endings. The values are those of the pair with the highest work of separation less the cost of its two cuts, which is the potential's less what the bare slabs gain in DFT.", "check_against_measurements": {"summary": "The works were compared with published values for 30 pairs. The 6 pairs of solid elements, whose values rest on estimated surface energies, were 0.27 J/m² off (root mean square), but the 24 of a metal on a carbide, nitride or boride, mostly measured as liquid drops and then raised by 28% (the median by which the solid metals' calculated surface energies exceed their liquids' measured surface tensions), were 1.3 J/m² too high on average, and their differences hardly beat predicting none (1.15 against 1.26 J/m²). The work functions of 41 faces, nearly all of elements, were 0.31 eV off, and 0.11 eV too low on average. Works between other compounds, and the distance, are unchecked. About a fifth of the library was added after this comparison: most of its magnets, ordered alloys and semimetals, every crystal of over 24 atoms, and those with Pr, Nd or a noble gas.", "properties": {"work of separation": {"bar": "missed, with an error in a change of 1.18 J/m², against a bar of 0.45 and 1.44 for predicting no change", "least_change_taken_as_resolved": "1.45 J/m²"}, "contact potential": {"bar": "missed, with an error in a change of 0.41 eV, against a bar of 0.30 and 0.82 for predicting no change", "least_change_taken_as_resolved": "0.45 eV"}}}, "warnings": ["Nothing tests how far the two crystals would react in time, or whether this interface could be grown. Other faces, endings or oxygen contents can give very different values."], "substrate": {"formula": "CrB", "space_group": "Cmcm", "lattice_lengths_A": [2.905, 7.79, 2.899], "face": "(010)", "cells_in_the_ending": 1, "outer_planes_before_relaxing": "Cr, B at 0.6 Å, B at 1.6 Å, Cr at 2.3 Å", "on_the_relaxed_bare_face": "each element's outermost atom lies at a depth of 0.0 Å for Cr and 0.4 Å for B", "bare_work_function_eV": 4.26}, "film": {"formula": "CaTi2O4", "space_group": "Cmcm", "lattice_lengths_A": [3.07, 9.7, 10.027], "face": "(001)", "cells_in_the_ending": 1, "outer_planes_before_relaxing": "O, Ti at 0.4 Å, O at 1.1 Å, Ti at 1.7 Å", "on_the_relaxed_bare_face": "each element's outermost atom lies at a depth of 0.0 Å for O, 0.6 Å for Ti and 3.6 Å for Ca", "note": "The lattice lengths are the unstrained crystal's, and the bare levels the strained film's.", "bare_work_function_eV": 2.87}, "fit": "4 cells of CaTi₂O₄(001) on 7 of CrB(010), with [3-10] along [10-2], in 58.9 Å² and 168 atoms; the film is strained by +2.9% and −3.9% in the plane and +0.6% along its normal", "values": {"work_of_separation_J_per_m2": 3.41, "shortest_distance_across_A": 1.91, "contact_potential_eV": -1.38}, "standard_errors": {}, "definitions": {"work_of_separation_J_per_m2": "The energy to part the interface into two relaxed slabs, with the film still strained.", "shortest_distance_across_A": "The shortest distance between an atom of the substrate and one of the film.", "contact_potential_eV": "The film's work function less the substrate's, on the bare faces that join."}, "search": ["the learned potential PET-MAD, with D3's dispersion, relaxed 32 placings of 4 pairs of endings, and has a work of separation of 3.40 J/m² for this one", "CrB ends, before relaxing and in one cell of its face, in Cr, B at 0.6 Å, B at 1.6 Å, Cr at 2.3 Å", "CaTi₂O₄ ends, before relaxing and in one cell of its face, in O, Ti at 0.4 Å, O at 1.1 Å, Ti at 1.7 Å"], "other_endings": ["in the same DFT with CrB ending in B, Cr at 0.6 Å, Cr at 2.3 Å, B at 2.9 Å, which ranks 1.00 J/m² behind: contact potential −2.13 eV and work of separation 2.24 J/m², with a bare work function of 5.00 eV for CrB and O–B nearest across (its joined cell's furthest atom, of O, moved 0.59 Å)", "in the same DFT with CaTi₂O₄ ending in CaO, O at 1.4 Å, Ti at 1.9 Å, O at 2.5 Å, which ranks 1.35 J/m² behind: contact potential −1.34 eV and work of separation 2.07 J/m², with a bare work function of 2.92 eV for CaTi₂O₄ and O–Cr nearest across (its joined cell's furthest atom, of Ca, moved 0.45 Å)"], "bonding": "shortest distance across 1.91 Å (O–Cr, the film's atom first); contacts within 1.17 times their covalent radii and 0.7 Å of both atoms' shortest: O–Cr 8.5 per nm² at 1.91–2.22 Å, Ti–B 5.1 per nm² at 2.48–2.78 Å, Ti–Cr 10.2 per nm² at 2.49–3.16 Å", "structure": {"cell_A": [[-5.797, 2.905, 0.0], [-2.899, -8.714, 0.0], [0.0, 0.0, 38.4]], "symbols": "Cr B B Cr Cr B B Cr Cr B B Cr Cr B B Cr Cr B B Cr Cr B B Cr Cr B B Cr Cr B B Cr Cr B B Cr Cr B B Cr Cr B B Cr Cr B B Cr Cr B B Cr Cr B B Cr Cr B B Cr Cr B B Cr Cr B B Cr Cr B B Cr Cr B B Cr Cr B B Cr Cr B B Cr Ca O O Ti O Ti O Ca O O Ti O Ti O Ca O O Ti O Ti O Ca O O Ti O Ti O Ca O O Ti O Ti O Ca O O Ti O Ti O Ca O O Ti O Ti O Ca O O Ti O Ti O Ca O O Ti O Ti O Ca O O Ti O Ti O Ca O O Ti O Ti O Ca O O Ti O Ti O", "substrate_atoms": 84, "positions_from_the_learned_potential_A": [[-3.62, -2.91, 6.65], [-5.07, -4.36, 7.08], [-3.62, -4.36, 8.16], [-5.07, -5.81, 8.81], [-3.62, -4.36, 10.41], [-5.07, -5.81, 11.03], [-3.62, -5.81, 12.05], [-5.07, -4.36, 12.66], [-3.62, -2.9, 14.25], [-5.07, -4.35, 14.9], [-3.63, -4.37, 15.91], [-5.05, -5.8, 16.45], [-3.62, -0.0, 6.65], [-5.07, -1.45, 7.08], [-3.62, -1.45, 8.16], [-5.07, -2.9, 8.81], [-3.62, -1.45, 10.41], [-5.07, -2.9, 11.03], [-3.62, -2.9, 12.05], [-5.08, -1.45, 12.67], [-3.64, 0.01, 14.26], [-5.1, -1.44, 14.93], [-3.65, -1.48, 15.85], [-5.07, -2.92, 16.51], [-6.52, -5.81, 6.65], [-5.07, 1.45, 7.08], [-3.62, 1.45, 8.16], [-5.07, 0.0, 8.81], [-3.62, 1.45, 10.41], [-5.07, 0.0, 11.03], [-3.62, -0.0, 12.05], [-5.08, 1.45, 12.68], [-6.53, -5.8, 14.28], [-5.09, 1.44, 14.97], [-3.61, 1.49, 15.89], [-5.0, -0.04, 16.58], [-6.52, -0.0, 6.65], [-2.17, -4.36, 7.08], [-6.52, -1.45, 8.16], [-2.17, -5.81, 8.81], [-6.52, -1.45, 10.41], [-2.17, -5.81, 11.03], [-6.52, -2.9, 12.05], [-2.17, -4.35, 12.67], [-6.52, 0.01, 14.3], [-2.16, -4.35, 14.91], [-6.52, -1.42, 16.04], [-2.16, -5.81, 16.48], [-0.73, -0.0, 6.65], [-2.17, -1.45, 7.08], [-0.72, -1.45, 8.16], [-2.17, -2.9, 8.81], [-0.72, -1.45, 10.41], [-2.17, -2.9, 11.03], [-6.52, -0.0, 12.05], [-2.17, -1.45, 12.67], [-0.72, -0.01, 14.31], [-2.16, -1.44, 14.91], [-0.74, -1.44, 16.05], [-2.22, -2.89, 16.49], [-3.62, -5.81, 6.65], [-5.07, -7.26, 7.08], [-3.62, -7.26, 8.16], [-2.17, 0.0, 8.81], [-3.62, -7.26, 10.41], [-2.17, -0.0, 11.03], [-0.72, -0.0, 12.05], [-5.07, -7.26, 12.67], [-3.6, -5.82, 14.26], [-5.06, -7.27, 14.9], [-3.63, -7.31, 15.98], [-2.29, -0.01, 16.54], [-6.52, -2.91, 6.65], [-7.97, -4.36, 7.08], [-6.52, -4.36, 8.16], [-7.97, -5.81, 8.81], [-6.52, -4.36, 10.41], [-7.97, -5.81, 11.03], [-6.52, -5.81, 12.05], [-7.97, -4.36, 12.67], [-6.52, -2.89, 14.3], [-7.97, -4.37, 14.94], [-6.5, -4.36, 15.98], [-7.91, -5.82, 16.54], [-1.34, -2.61, 31.75], [-4.53, -3.66, 31.73], [-2.85, -1.54, 30.48], [-3.86, -3.42, 30.04], [-3.93, -8.12, 29.31], [-1.86, -1.21, 28.68], [-2.84, -3.07, 28.28], [-4.27, -1.97, 26.85], [-1.27, -1.02, 26.85], [-2.85, -3.08, 25.41], [-1.86, -1.22, 24.99], [-3.94, -8.11, 24.33], [-3.85, -3.4, 23.67], [-2.85, -1.52, 23.25], [-1.44, -2.66, 21.77], [-4.41, -3.58, 21.84], [-2.91, -1.54, 20.38], [-3.83, -3.43, 19.92], [-4.08, -8.08, 19.54], [-1.81, -1.25, 18.64], [-2.77, -3.03, 18.32], [-2.06, 0.29, 31.75], [-5.25, -0.75, 31.73], [-3.57, 1.36, 30.48], [-4.58, -0.52, 30.04], [-4.66, -5.21, 29.31], [-5.49, -7.02, 28.68], [-3.57, -0.16, 28.28], [-4.99, 0.94, 26.85], [-4.9, -6.83, 26.85], [-3.58, -0.18, 25.41], [-5.48, -7.03, 24.99], [-4.66, -5.21, 24.33], [-4.57, -0.49, 23.67], [-3.57, 1.38, 23.25], [-2.21, 0.26, 21.78], [-5.14, -0.68, 21.82], [-3.69, 1.35, 20.41], [-4.55, -0.49, 19.89], [-4.77, -5.2, 19.49], [-5.61, -7.03, 18.56], [-3.56, -0.12, 18.15], [-6.41, -2.61, 31.75], [-3.8, -6.56, 31.73], [-2.12, -4.45, 30.48], [-3.13, -6.33, 30.04], [-6.1, 0.6, 29.31], [-6.94, -1.21, 28.68], [-2.12, -5.97, 28.28], [-3.54, -4.87, 26.85], [-6.34, -1.02, 26.85], [-2.13, -5.99, 25.41], [-6.93, -1.22, 24.99], [-6.11, 0.6, 24.33], [-3.12, -6.3, 23.67], [-2.12, -4.43, 23.25], [-6.48, -2.63, 21.75], [-3.74, -6.49, 21.88], [-2.18, -4.46, 20.41], [-3.15, -6.3, 20.01], [-6.17, 0.57, 19.49], [-6.92, -1.31, 18.49], [-2.18, -5.94, 18.36], [-5.68, -5.51, 31.75], [-5.98, 2.15, 31.73], [-7.2, -4.45, 30.48], [-5.3, 2.39, 30.04], [-5.38, -2.31, 29.31], [-6.21, -4.12, 28.68], [-7.19, -5.97, 28.28], [-2.82, -7.78, 26.85], [-5.62, -3.93, 26.85], [-7.2, -5.99, 25.41], [-6.21, -4.12, 24.99], [-5.39, -2.31, 24.33], [-5.3, 2.41, 23.67], [-7.2, -4.43, 23.25], [-5.79, -5.53, 21.76], [-5.95, 2.21, 21.9], [-7.3, -4.45, 20.43], [-5.36, 2.43, 20.05], [-5.42, -2.36, 19.41], [-6.36, -4.26, 18.44], [-7.41, -5.98, 18.38]], "relaxed_positions_A": [[-3.62, -2.91, 6.65], [-5.07, -4.36, 7.08], [-3.62, -4.36, 8.16], [-5.07, -5.81, 8.81], [-3.62, -4.36, 10.41], [-5.07, -5.81, 11.03], [-3.62, -5.81, 12.05], [-5.08, -4.36, 12.68], [-3.62, -2.91, 14.28], [-5.08, -4.35, 14.92], [-3.63, -4.38, 15.94], [-5.07, -5.8, 16.46], [-3.62, -0.0, 6.65], [-5.07, -1.45, 7.08], [-3.62, -1.45, 8.16], [-5.07, -2.9, 8.81], [-3.62, -1.45, 10.41], [-5.07, -2.9, 11.03], [-3.62, -2.9, 12.05], [-5.08, -1.45, 12.68], [-3.65, 0.01, 14.28], [-5.1, -1.45, 14.95], [-3.64, -1.48, 15.88], [-5.05, -2.92, 16.51], [-6.52, -5.81, 6.65], [-5.07, 1.45, 7.08], [-3.62, 1.45, 8.16], [-5.07, 0.0, 8.81], [-3.62, 1.45, 10.41], [-5.07, 0.0, 11.03], [-3.62, 0.0, 12.05], [-5.08, 1.45, 12.69], [-6.54, -5.8, 14.29], [-5.1, 1.45, 14.99], [-3.62, 1.49, 15.91], [-5.01, -0.04, 16.56], [-6.52, -0.0, 6.65], [-2.17, -4.36, 7.08], [-6.52, -1.45, 8.16], [-2.17, -5.81, 8.81], [-6.52, -1.45, 10.41], [-2.17, -5.81, 11.03], [-6.52, -2.9, 12.05], [-2.17, -4.36, 12.68], [-6.52, 0.0, 14.31], [-2.16, -4.36, 14.95], [-6.52, -1.44, 16.04], [-2.18, -5.81, 16.5], [-0.73, -0.0, 6.65], [-2.17, -1.45, 7.08], [-0.72, -1.45, 8.16], [-2.17, -2.9, 8.81], [-0.72, -1.45, 10.41], [-2.17, -2.9, 11.03], [-6.52, 0.0, 12.05], [-2.17, -1.45, 12.68], [-0.72, -0.01, 14.31], [-2.16, -1.44, 14.95], [-0.75, -1.45, 16.07], [-2.23, -2.9, 16.51], [-3.62, -5.81, 6.65], [-5.07, -7.26, 7.08], [-3.62, -7.26, 8.16], [-2.17, 0.0, 8.81], [-3.62, -7.26, 10.41], [-2.17, 0.0, 11.03], [-0.72, 0.0, 12.05], [-5.07, -7.26, 12.68], [-3.6, -5.82, 14.28], [-5.06, -7.27, 14.93], [-3.64, -7.3, 16.01], [-2.3, -0.0, 16.55], [-6.52, -2.91, 6.65], [-7.97, -4.36, 7.08], [-6.52, -4.36, 8.16], [-7.97, -5.81, 8.81], [-6.52, -4.36, 10.41], [-7.97, -5.81, 11.03], [-6.52, -5.81, 12.05], [-7.97, -4.36, 12.68], [-6.53, -2.9, 14.3], [-7.98, -4.37, 14.98], [-6.51, -4.35, 15.99], [-7.92, -5.82, 16.55], [-1.29, -2.61, 31.8], [-4.49, -3.66, 31.77], [-2.8, -1.54, 30.52], [-3.81, -3.42, 30.08], [-3.89, -8.12, 29.35], [-1.82, -1.21, 28.72], [-2.8, -3.07, 28.33], [-4.22, -1.97, 26.89], [-1.23, -1.02, 26.89], [-2.81, -3.08, 25.45], [-1.82, -1.22, 25.03], [-3.9, -8.12, 24.37], [-3.8, -3.4, 23.71], [-2.81, -1.52, 23.29], [-1.41, -2.66, 21.79], [-4.38, -3.56, 21.87], [-2.87, -1.53, 20.41], [-3.8, -3.43, 19.98], [-4.05, -8.09, 19.56], [-1.8, -1.26, 18.65], [-2.74, -3.03, 18.36], [-2.02, 0.29, 31.8], [-5.21, -0.75, 31.77], [-3.53, 1.36, 30.52], [-4.54, -0.52, 30.08], [-4.61, -5.22, 29.35], [-5.44, -7.02, 28.72], [-3.52, -0.16, 28.33], [-4.95, 0.94, 26.89], [-4.85, -6.83, 26.89], [-3.54, -0.18, 25.45], [-5.44, -7.03, 25.03], [-4.62, -5.21, 24.37], [-4.53, -0.49, 23.71], [-3.53, 1.38, 23.29], [-2.17, 0.26, 21.81], [-5.1, -0.67, 21.85], [-3.64, 1.36, 20.46], [-4.5, -0.48, 19.94], [-4.76, -5.22, 19.54], [-5.53, -7.01, 18.63], [-3.52, -0.09, 18.2], [-6.36, -2.61, 31.8], [-3.76, -6.56, 31.77], [-2.08, -4.45, 30.52], [-3.09, -6.33, 30.08], [-6.06, 0.59, 29.35], [-6.89, -1.21, 28.72], [-2.07, -5.97, 28.33], [-3.5, -4.87, 26.89], [-6.3, -1.02, 26.89], [-2.09, -5.99, 25.45], [-6.89, -1.22, 25.03], [-6.07, 0.6, 24.37], [-3.08, -6.3, 23.71], [-2.08, -4.43, 23.29], [-6.46, -2.64, 21.78], [-3.7, -6.48, 21.91], [-2.14, -4.46, 20.44], [-3.11, -6.32, 20.05], [-6.14, 0.57, 19.51], [-6.91, -1.33, 18.51], [-2.14, -5.94, 18.41], [-5.64, -5.52, 31.8], [-5.93, 2.15, 31.77], [-7.15, -4.45, 30.52], [-5.26, 2.39, 30.08], [-5.34, -2.31, 29.35], [-6.17, -4.12, 28.72], [-7.15, -5.97, 28.33], [-2.77, -7.78, 26.89], [-5.58, -3.93, 26.89], [-7.16, -5.99, 25.45], [-6.16, -4.12, 25.03], [-5.35, -2.31, 24.37], [-5.25, 2.41, 23.71], [-7.15, -4.43, 23.29], [-5.76, -5.53, 21.8], [-5.91, 2.22, 21.93], [-7.25, -4.45, 20.47], [-5.3, 2.41, 20.08], [-5.4, -2.38, 19.41], [-6.32, -4.28, 18.45], [-7.39, -5.96, 18.41]], "largest_force_eV_per_A": 0.035}, "run_times": ["structure search with the learned potential PET-MAD and D3 (168 atoms): 184 s on 16 vCPUs (Intel Xeon).", "r²SCAN+rVV10 relaxation of a slab in our DFT code, 4 runs (84 to 168 atoms): 167 to 4,065 s each on 16 vCPUs (AMD EPYC, Intel Xeon).", "r²SCAN+rVV10 single point of a slab in our DFT code, 4 runs (84 to 168 atoms): 340 to 3,379 s each on 16 vCPUs (AMD EPYC, Intel Xeon).", "r²SCAN+rVV10 relaxation of a slab in our DFT code, 3 runs (84 to 168 atoms): 78 to 586 s each on 16 vCPUs (AMD EPYC).", "r²SCAN+rVV10 single point of a slab in our DFT code, 3 runs (84 to 168 atoms): 57 to 439 s each on 16 vCPUs (AMD EPYC)."]}